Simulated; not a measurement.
{"series": "O going under Rh(111)", "what_changes": "the coverage", "about": "These values are gathered from the members' own records, and the series may have further members that aren't given here. A pair of members is compared in the methods that have both. The methods disagree on it if two put it in opposite orders, each by more than any stated margin, and it's otherwise too close to tell if one is within that margin. Signs are counted likewise. A percentage is null where the mean size is within the margin. Agreement between methods doesn't show that they're right.", "quantities": [{"quantity": "the shallow state's energy over that on the face, in eV", "methods_and_checks": ["Plane-wave PAW DFT in VASP 6.6.1, with its usual datasets at 450 eV. rev-vdW-DF2 made the structures, from the proposals of the learned potential PET-MAD. RPBE, BEEF-vdW and r²SCAN+rVV10 are single points on those, with all lengths scaled to each one's own lattice. The face is an ideal one, in a small cell with no other defect, and energies are electronic unless they say otherwise. The shallow zone is the first 2 to 3 Å under the face, and the deep one the next as many. The values are for one atom going under, while any others stay on the face. Our check against measurements, mostly quoted ones, had only lone atoms in pure metals, with no halogen and only two on a lattice site. It added the interstitials' zero-point energies. For the deepest H's energy against the enthalpy of solution in the bulk, in 14 cases (H), rev-vdW-DF2 was off by a mean 0.11 eV (24% of their mean size), and by 21% in the changes between them, which met our mark. The first figure is 42% in RPBE, 52% in BEEF-vdW and 23% in r²SCAN+rVV10. For the face's state against the deepest, beside the enthalpy of segregation, in 15 cases (C, S, Si and H), rev-vdW-DF2 was off by a mean 0.29 eV (23% of their mean size), and by 56% in the changes between them, which missed our mark. The first figure is 25% in RPBE, 25% in BEEF-vdW and 30% in r²SCAN+rVV10. Those on a lattice site were off by 0.70 eV (50%) and 0.75 eV (79%), against measurements that we had marked beforehand as weak. For the barriers against measured ones, most of which are of diffusion in the bulk and were set beside the inner hop's, in 15 cases (C, H, N and O), rev-vdW-DF2 was off by a mean 0.24 eV (18% of their mean size), and by 34% in the changes between them, which missed our mark. The first figure is 17% in RPBE, 19% in BEEF-vdW and 19% in r²SCAN+rVV10."], "members": [{"member": "1.8 on each nm²", "rev-vdW-DF2": 2.91, "RPBE": 2.92, "BEEF-vdW": 2.73, "r²SCAN+rVV10": 2.85}, {"member": "5.3 on each nm²", "rev-vdW-DF2": 2.19, "RPBE": 2.17, "BEEF-vdW": 2.03, "r²SCAN+rVV10": 2.16}, {"member": "10.6 on each nm²", "rev-vdW-DF2": 1.69, "RPBE": 1.67, "BEEF-vdW": 1.53, "r²SCAN+rVV10": 1.66}, {"member": "14.2 on each nm²", "rev-vdW-DF2": 1.37, "RPBE": 1.39, "BEEF-vdW": 1.29, "r²SCAN+rVV10": 1.42}], "agreement": {"margin": 0.05, "all methods": {"on_each_member's_sign": {"agree": 4, "disagree": 0}, "on_each_pair's_order": {"agree": 6, "disagree": 0}}, "RPBE against rev-vdW-DF2": {"on_each_member's_sign": {"agree": 4, "disagree": 0}, "on_each_pair's_order": {"agree": 6, "disagree": 0}, "mean_difference": -0.0025, "mean_absolute_difference_as_percent_of_the_mean_size": 0.9, "mean_absolute_difference_in_changes_between_members_as_percent_of_their_mean_size": 2.9}, "BEEF-vdW against rev-vdW-DF2": {"on_each_member's_sign": {"agree": 4, "disagree": 0}, "on_each_pair's_order": {"agree": 6, "disagree": 0}, "mean_difference": -0.145, "mean_absolute_difference_as_percent_of_the_mean_size": 7.1, "mean_absolute_difference_in_changes_between_members_as_percent_of_their_mean_size": 5.9}, "r²SCAN+rVV10 against rev-vdW-DF2": {"on_each_member's_sign": {"agree": 4, "disagree": 0}, "on_each_pair's_order": {"agree": 6, "disagree": 0}, "mean_difference": -0.0175, "mean_absolute_difference_as_percent_of_the_mean_size": 2.1, "mean_absolute_difference_in_changes_between_members_as_percent_of_their_mean_size": 6.4}}}, {"quantity": "the deep state's energy over that on the face, in eV", "methods_and_checks": ["Plane-wave PAW DFT in VASP 6.6.1, with its usual datasets at 450 eV. rev-vdW-DF2 made the structures, from the proposals of the learned potential PET-MAD. RPBE, BEEF-vdW and r²SCAN+rVV10 are single points on those, with all lengths scaled to each one's own lattice. The face is an ideal one, in a small cell with no other defect, and energies are electronic unless they say otherwise. The shallow zone is the first 2 to 3 Å under the face, and the deep one the next as many. The values are for one atom going under, while any others stay on the face. Our check against measurements, mostly quoted ones, had only lone atoms in pure metals, with no halogen and only two on a lattice site. It added the interstitials' zero-point energies. For the deepest H's energy against the enthalpy of solution in the bulk, in 14 cases (H), rev-vdW-DF2 was off by a mean 0.11 eV (24% of their mean size), and by 21% in the changes between them, which met our mark. The first figure is 42% in RPBE, 52% in BEEF-vdW and 23% in r²SCAN+rVV10. For the face's state against the deepest, beside the enthalpy of segregation, in 15 cases (C, S, Si and H), rev-vdW-DF2 was off by a mean 0.29 eV (23% of their mean size), and by 56% in the changes between them, which missed our mark. The first figure is 25% in RPBE, 25% in BEEF-vdW and 30% in r²SCAN+rVV10. Those on a lattice site were off by 0.70 eV (50%) and 0.75 eV (79%), against measurements that we had marked beforehand as weak. For the barriers against measured ones, most of which are of diffusion in the bulk and were set beside the inner hop's, in 15 cases (C, H, N and O), rev-vdW-DF2 was off by a mean 0.24 eV (18% of their mean size), and by 34% in the changes between them, which missed our mark. The first figure is 17% in RPBE, 19% in BEEF-vdW and 19% in r²SCAN+rVV10."], "members": [{"member": "1.8 on each nm²", "rev-vdW-DF2": 3.35, "RPBE": 3.31, "BEEF-vdW": 3.17, "r²SCAN+rVV10": 3.33}, {"member": "5.3 on each nm²", "rev-vdW-DF2": 3.04, "RPBE": 3.0, "BEEF-vdW": 2.88, "r²SCAN+rVV10": 3.01}, {"member": "10.6 on each nm²", "rev-vdW-DF2": 2.21, "RPBE": 2.16, "BEEF-vdW": 2.06, "r²SCAN+rVV10": 2.19}, {"member": "14.2 on each nm²", "rev-vdW-DF2": 1.81, "RPBE": 1.78, "BEEF-vdW": 1.72, "r²SCAN+rVV10": 1.84}], "agreement": {"margin": 0.05, "all methods": {"on_each_member's_sign": {"agree": 4, "disagree": 0}, "on_each_pair's_order": {"agree": 6, "disagree": 0}}, "RPBE against rev-vdW-DF2": {"on_each_member's_sign": {"agree": 4, "disagree": 0}, "on_each_pair's_order": {"agree": 6, "disagree": 0}, "mean_difference": -0.04, "mean_absolute_difference_as_percent_of_the_mean_size": 1.5, "mean_absolute_difference_in_changes_between_members_as_percent_of_their_mean_size": 1.1}, "BEEF-vdW against rev-vdW-DF2": {"on_each_member's_sign": {"agree": 4, "disagree": 0}, "on_each_pair's_order": {"agree": 6, "disagree": 0}, "mean_difference": -0.145, "mean_absolute_difference_as_percent_of_the_mean_size": 5.6, "mean_absolute_difference_in_changes_between_members_as_percent_of_their_mean_size": 5.1}, "r²SCAN+rVV10 against rev-vdW-DF2": {"on_each_member's_sign": {"agree": 4, "disagree": 0}, "on_each_pair's_order": {"agree": 6, "disagree": 0}, "mean_difference": -0.01, "mean_absolute_difference_as_percent_of_the_mean_size": 1.0, "mean_absolute_difference_in_changes_between_members_as_percent_of_their_mean_size": 3.3}}}, {"quantity": "the barrier from the face to the shallow state, in eV", "methods_and_checks": ["Plane-wave PAW DFT in VASP 6.6.1, with its usual datasets at 450 eV. rev-vdW-DF2 made the structures, from the proposals of the learned potential PET-MAD. RPBE, BEEF-vdW and r²SCAN+rVV10 are single points on those, with all lengths scaled to each one's own lattice. The face is an ideal one, in a small cell with no other defect, and energies are electronic unless they say otherwise. The shallow zone is the first 2 to 3 Å under the face, and the deep one the next as many. The values are for one atom going under, while any others stay on the face. Our check against measurements, mostly quoted ones, had only lone atoms in pure metals, with no halogen and only two on a lattice site. It added the interstitials' zero-point energies. For the deepest H's energy against the enthalpy of solution in the bulk, in 14 cases (H), rev-vdW-DF2 was off by a mean 0.11 eV (24% of their mean size), and by 21% in the changes between them, which met our mark. The first figure is 42% in RPBE, 52% in BEEF-vdW and 23% in r²SCAN+rVV10. For the face's state against the deepest, beside the enthalpy of segregation, in 15 cases (C, S, Si and H), rev-vdW-DF2 was off by a mean 0.29 eV (23% of their mean size), and by 56% in the changes between them, which missed our mark. The first figure is 25% in RPBE, 25% in BEEF-vdW and 30% in r²SCAN+rVV10. Those on a lattice site were off by 0.70 eV (50%) and 0.75 eV (79%), against measurements that we had marked beforehand as weak. For the barriers against measured ones, most of which are of diffusion in the bulk and were set beside the inner hop's, in 15 cases (C, H, N and O), rev-vdW-DF2 was off by a mean 0.24 eV (18% of their mean size), and by 34% in the changes between them, which missed our mark. The first figure is 17% in RPBE, 19% in BEEF-vdW and 19% in r²SCAN+rVV10."], "members": [{"member": "1.8 on each nm²", "rev-vdW-DF2": 3.38, "RPBE": 3.37, "BEEF-vdW": 3.14, "r²SCAN+rVV10": 3.4}, {"member": "5.3 on each nm²", "rev-vdW-DF2": 2.31, "RPBE": 2.21, "BEEF-vdW": 2.1, "r²SCAN+rVV10": 2.32}, {"member": "10.6 on each nm²", "rev-vdW-DF2": 2.17, "RPBE": 2.06, "BEEF-vdW": 1.89, "r²SCAN+rVV10": 2.19}, {"member": "14.2 on each nm²", "rev-vdW-DF2": 2.5, "RPBE": 2.52, "BEEF-vdW": 2.34, "r²SCAN+rVV10": 2.75}], "agreement": {"margin": 0.05, "all methods": {"on_each_member's_sign": {"agree": 4, "disagree": 0}, "on_each_pair's_order": {"agree": 6, "disagree": 0}}, "RPBE against rev-vdW-DF2": {"on_each_member's_sign": {"agree": 4, "disagree": 0}, "on_each_pair's_order": {"agree": 6, "disagree": 0}, "mean_difference": -0.05, "mean_absolute_difference_as_percent_of_the_mean_size": 2.3, "mean_absolute_difference_in_changes_between_members_as_percent_of_their_mean_size": 12.6}, "BEEF-vdW against rev-vdW-DF2": {"on_each_member's_sign": {"agree": 4, "disagree": 0}, "on_each_pair's_order": {"agree": 6, "disagree": 0}, "mean_difference": -0.222, "mean_absolute_difference_as_percent_of_the_mean_size": 8.6, "mean_absolute_difference_in_changes_between_members_as_percent_of_their_mean_size": 10.2}, "r²SCAN+rVV10 against rev-vdW-DF2": {"on_each_member's_sign": {"agree": 4, "disagree": 0}, "on_each_pair's_order": {"agree": 6, "disagree": 0}, "mean_difference": 0.075, "mean_absolute_difference_as_percent_of_the_mean_size": 2.9, "mean_absolute_difference_in_changes_between_members_as_percent_of_their_mean_size": 18.8}}}, {"quantity": "the barrier from the shallow state to the deep state, in eV", "methods_and_checks": ["Plane-wave PAW DFT in VASP 6.6.1, with its usual datasets at 450 eV. rev-vdW-DF2 made the structures, from the proposals of the learned potential PET-MAD. RPBE, BEEF-vdW and r²SCAN+rVV10 are single points on those, with all lengths scaled to each one's own lattice. The face is an ideal one, in a small cell with no other defect, and energies are electronic unless they say otherwise. The shallow zone is the first 2 to 3 Å under the face, and the deep one the next as many. The values are for one atom going under, while any others stay on the face. Our check against measurements, mostly quoted ones, had only lone atoms in pure metals, with no halogen and only two on a lattice site. It added the interstitials' zero-point energies. For the deepest H's energy against the enthalpy of solution in the bulk, in 14 cases (H), rev-vdW-DF2 was off by a mean 0.11 eV (24% of their mean size), and by 21% in the changes between them, which met our mark. The first figure is 42% in RPBE, 52% in BEEF-vdW and 23% in r²SCAN+rVV10. For the face's state against the deepest, beside the enthalpy of segregation, in 15 cases (C, S, Si and H), rev-vdW-DF2 was off by a mean 0.29 eV (23% of their mean size), and by 56% in the changes between them, which missed our mark. The first figure is 25% in RPBE, 25% in BEEF-vdW and 30% in r²SCAN+rVV10. Those on a lattice site were off by 0.70 eV (50%) and 0.75 eV (79%), against measurements that we had marked beforehand as weak. For the barriers against measured ones, most of which are of diffusion in the bulk and were set beside the inner hop's, in 15 cases (C, H, N and O), rev-vdW-DF2 was off by a mean 0.24 eV (18% of their mean size), and by 34% in the changes between them, which missed our mark. The first figure is 17% in RPBE, 19% in BEEF-vdW and 19% in r²SCAN+rVV10."], "members": [{"member": "1.8 on each nm²", "rev-vdW-DF2": 2.27, "RPBE": 2.04, "BEEF-vdW": 2.09, "r²SCAN+rVV10": 2.42}, {"member": "10.6 on each nm²", "rev-vdW-DF2": 2.05, "RPBE": 1.83, "BEEF-vdW": 1.87, "r²SCAN+rVV10": 2.11}, {"member": "14.2 on each nm²", "rev-vdW-DF2": 1.74, "RPBE": 1.5, "BEEF-vdW": 1.56, "r²SCAN+rVV10": 1.79}], "agreement": {"margin": 0.05, "all methods": {"on_each_member's_sign": {"agree": 3, "disagree": 0}, "on_each_pair's_order": {"agree": 3, "disagree": 0}}, "RPBE against rev-vdW-DF2": {"on_each_member's_sign": {"agree": 3, "disagree": 0}, "on_each_pair's_order": {"agree": 3, "disagree": 0}, "mean_difference": -0.23, "mean_absolute_difference_as_percent_of_the_mean_size": 11.4, "mean_absolute_difference_in_changes_between_members_as_percent_of_their_mean_size": 3.8}, "BEEF-vdW against rev-vdW-DF2": {"on_each_member's_sign": {"agree": 3, "disagree": 0}, "on_each_pair's_order": {"agree": 3, "disagree": 0}, "mean_difference": -0.18, "mean_absolute_difference_as_percent_of_the_mean_size": 8.9, "mean_absolute_difference_in_changes_between_members_as_percent_of_their_mean_size": 0.0}, "r²SCAN+rVV10 against rev-vdW-DF2": {"on_each_member's_sign": {"agree": 3, "disagree": 0}, "on_each_pair's_order": {"agree": 3, "disagree": 0}, "mean_difference": 0.0867, "mean_absolute_difference_as_percent_of_the_mean_size": 4.3, "mean_absolute_difference_in_changes_between_members_as_percent_of_their_mean_size": 18.9}}}]}